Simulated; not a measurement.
{"formula": "La3TeO7", "space_group": "Cmcm", "property": "electric field gradients and quadrupole couplings", "method": {"name": "r²SCAN", "program": "dft", "known_error": "In our tests on 74 crystals, 83 quadrupole couplings of various elements lay typically 10% from the measured ones, and within 25% four times in five, though small ones can be far off."}, "notes": ["The gradients are for atoms at rest. Vzz is the tensor's principal value of largest size. A coupling is the size of eQVzz/h, for the isotope's tabulated quadrupole moment Q (Stone, IAEA, INDC(NDS)-0833, 2021). A site's number counts its element's sites in the structure's order.", "Spin–orbit coupling is left out, which can move the gradients at and beside Te. In our tests it moved some heavy elements' by next to nothing, and Bi's in Bi₂Se₃ by over half."], "caution": "Some of these results are doubtful; see the notes after them.", "structure": {"cell": {"a": 7.792, "b": 11.145, "c": 7.956}, "sites": [["La", "4a", 0, 0, 0], ["La", "8g", 0.2375, 0.2627, 0.25], ["Te", "4b", 0, 0.5, 0], ["O", "4c", 0, 0.1339, 0.25], ["O", "4c", 0, 0.4516, 0.25], ["O", "4c", 0, 0.8712, 0.25], ["O", "16h", 0.194, 0.3769, 0.5235]], "relaxed_in": "r²SCAN", "starting_structure": "a calculated one from the Alexandria database"}, "values": {"sites": {"La1": {"Vzz_1e21_V_per_m2": -17.8, "asymmetry": 0.56, "Vzz_axis": "along c", "isotope": "139La", "quadrupole_coupling_size_MHz": 88.8, "highest_NQR_line_MHz": 18.4}, "La2": {"Vzz_1e21_V_per_m2": 17.9, "asymmetry": 0.8, "Vzz_axis": "at 75° to its shortest bond (to O)", "isotope": "139La", "quadrupole_coupling_size_MHz": 89.2, "highest_NQR_line_MHz": 17.8}, "Te": {"Vzz_1e21_V_per_m2": 11.1, "asymmetry": 0.15}, "O1": {"Vzz_1e21_V_per_m2": 2.06, "asymmetry": 1.0, "isotope": "17O", "quadrupole_coupling_size_MHz": 1.28, "highest_NQR_line_MHz": 0.338}, "O2": {"Vzz_1e21_V_per_m2": 13.8, "asymmetry": 0.36, "isotope": "17O", "quadrupole_coupling_size_MHz": 8.56, "highest_NQR_line_MHz": 2.51}, "O3": {"Vzz_1e21_V_per_m2": -1.13, "asymmetry": 0.76, "isotope": "17O", "quadrupole_coupling_size_MHz": 0.698, "highest_NQR_line_MHz": 0.192}, "O4": {"Vzz_1e21_V_per_m2": 8.38, "asymmetry": 0.12, "isotope": "17O", "quadrupole_coupling_size_MHz": 5.19, "highest_NQR_line_MHz": 1.55}}}, "ground_state": {"method": "r²SCAN", "program": "dft", "energy_above_hull_meV_per_atom": 86, "magnetic_order": "none"}, "notes_on_the_results": {"notes": ["At Te, O1, O2, O3 and O4, a coarser mesh of k-points may change the gradient by up to a quarter, or by 0.04 × 10²¹ V/m² where it is small.", "Where the asymmetry is near 1, Vzz's sign and axis say little.", "The remaining notes are on the crystal's structure and ground state.", "The ground state's Fermi level lies about 0.8 eV above a gap of about 1.6 eV, with 2 electrons between them for every 22 atoms, and about 1.1 eV below a gap of about 0.9 eV, with 2 holes between them for every 22 atoms.", "By the formula's charges, its Te has a partly filled s shell, so in the real crystal those ions may split into two valences and open a gap. In our tests BaBiO₃, SrBiO₃ and BiO₂ were metals with one Bi site, but had gaps in lower forms with two."]}, "run_times": {"this_property": ["r²SCAN single point with electric field gradients, 2 runs (22 atoms): 13 s (300 k-points) and 25 s (512 k-points) on 16 vCPUs (AMD EPYC)."]}}